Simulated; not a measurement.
{"formula": "FeBr2·4H2O", "space_group": "P2_1/c", "property": "electric field gradients and quadrupole couplings", "method": {"name": "r²SCAN+U+rVV10 (U = 2.5 eV on Fe)", "program": "dft", "known_error": "In our tests on 74 crystals, none a known magnet or with a U, 83 quadrupole couplings lay typically 10% from the measured ones, but small ones can be far off, and in four salts with nearly degenerate d orbitals Fe's Mössbauer splittings were mostly 1.6 to 3 times too large."}, "notes": ["The gradients are for atoms at rest. Vzz is the tensor's principal value of largest size. A coupling is the size of eQVzz/h, for the isotope's tabulated quadrupole moment Q (Stone, IAEA, INDC(NDS)-0833, 2021). A site's number counts its element's sites in the structure's order.", "The gradients are those of the magnetic state, whose order, uneven filling of the orbitals or slight distortion can give a site a gradient or an asymmetry that the structure's symmetry forbids. Where it makes a site's atoms differ, the largest is given. An NQR line leaves out the hyperfine field of that order, which would split it.", "Our tests had no ²H. Where water or a CH₃, NH₃ or NH₄ group turns, a measured coupling is an average, and can be far smaller.", "The remaining notes are on the crystal's structure and ground state.", "In our tests on oxides, the gap in r²SCAN with a U missed measured ones by 0.5 eV on average, and was about as often too wide as too narrow.", "r²SCAN+U+rVV10 can choose the wrong magnetic order, or give one to a crystal that really has none."], "caution": "The crystal's structure or ground state is in some doubt; see the notes after the results.", "values": {"sites": {"Fe": {"Vzz_1e21_V_per_m2": 15.9, "asymmetry": 0.35}, "O1": {"Vzz_1e21_V_per_m2": -15.5, "asymmetry": 0.62, "isotope": "17O", "quadrupole_coupling_size_MHz": 9.62, "highest_NQR_line_MHz": 2.71}, "O2": {"Vzz_1e21_V_per_m2": -14.0, "asymmetry": 0.68, "isotope": "17O", "quadrupole_coupling_size_MHz": 8.69, "highest_NQR_line_MHz": 2.43}, "H1": {"Vzz_1e21_V_per_m2": 3.79, "asymmetry": 0.13, "isotope": "2H", "quadrupole_coupling_size_MHz": 0.262, "highest_NQR_line_MHz": 0.205}, "H2": {"Vzz_1e21_V_per_m2": 3.78, "asymmetry": 0.13, "isotope": "2H", "quadrupole_coupling_size_MHz": 0.261, "highest_NQR_line_MHz": 0.204}, "H3": {"Vzz_1e21_V_per_m2": 3.67, "asymmetry": 0.12, "isotope": "2H", "quadrupole_coupling_size_MHz": 0.253, "highest_NQR_line_MHz": 0.198}, "H4": {"Vzz_1e21_V_per_m2": 3.68, "asymmetry": 0.12, "isotope": "2H", "quadrupole_coupling_size_MHz": 0.254, "highest_NQR_line_MHz": 0.198}, "Br": {"Vzz_1e21_V_per_m2": 8.12, "asymmetry": 0.17, "Vzz_axis": "at 42° to the line to its nearest atom, an H", "isotope": "79Br", "quadrupole_coupling_size_MHz": 60.6, "highest_NQR_line_MHz": 30.4}}}, "structure": {"cell": {"a": 6.114, "b": 6.973, "c": 8.609, "beta": 110.57}, "sites": [["Fe", "2a", 0, 0, 0], ["O", "4e", 0.0006, 0.0002, 0.246], ["O", "4e", 0.2351, 0.2263, 0.0582], ["H", "4e", 0.1076, 0.5681, 0.213], ["H", "4e", 0.1099, 0.5671, 0.8409], ["H", "4e", 0.3406, 0.2341, 0.9954], ["H", "4e", 0.3402, 0.2343, 0.1738], ["Br", "4e", 0.3405, 0.7373, 0.0848]], "relaxed_in": "r²SCAN+U+rVV10 (U = 2.5 eV on Fe)", "starting_structure": "a calculated one from the Materials Project"}, "ground_state": {"method": "r²SCAN+U+rVV10", "program": "dft", "energy_above_hull_meV_per_atom": 0, "magnetic_order": "ferromagnetic", "kind_of_order_is_decided_in_this_method": false}, "notes_on_the_results": {"notes": ["By Löwdin's projections, Br's p orbital along the axis of Vzz holds 1.83 electrons, and the two across it 1.89 each on average. These counts move charge from anions to cations, so they compare only between sites with like neighbours, and to about 0.03 electron. In our tests an imbalance of under 0.2 electron followed the gradient poorly.", "The remaining notes are on the crystal's structure and ground state.", "The magnetic order is undecided, since the lowest states are too close to rank with confidence.", "The gap depends on the order: in r²SCAN+U+rVV10 and on the same k-points, another state, with opposed spins and no net moment, has a gap that is 0.06 eV wider.", "The electrons with a U may settle in several states, and this is the lowest that a search found in this cell."]}, "run_times": {"this_property": ["r²SCAN+U+rVV10 single point with electric field gradients (30 atoms, 144 k-points, spin-polarised): 34 s on 16 vCPUs (AMD EPYC).", "r²SCAN+U+rVV10 single point (30 atoms, 144 k-points, spin-polarised): 57 s on 16 vCPUs (AMD EPYC).", "Together these used 24 vCPU-minutes."]}}